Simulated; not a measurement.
{"formula": "EuGaGe", "space_group": "P6_3/mmc", "property": "optical response and colour of a metal", "method": {"name": "r²SCAN", "program": "dft", "known_error": "In our tests on 21 metals, its reflectance near 633 nm missed the measured one by 4 percentage points in the median, but by 19 to 28 in copper, TiN and AuAl₂, and in an earlier test by 38 in VN."}, "notes": ["The spectrum is that of independent particles, without local fields or spin–orbit coupling. The free electrons' damping isn't calculated, but taken as 0.1 eV. The transitions between bands are smeared by 0.1 eV, and their lifetimes, which would smooth peaks and dips, are left out.", "A reflectance is a flat surface's at normal incidence, and the colour is that of its mirror reflection in daylight. They and ε are means over polarisations. The film is free-standing and has that mean ε, and the sunlight is AM1.5G. The sphere is far smaller than the wavelength, and a value for a range is a mean over photon energy. The dip is the lowest clear local minimum from 390 to 750 nm, and its place is only rough.", "The lowest plasmon is taken as the first energy at which ε₁ rises through zero with an ε₂ under 2, or under 5 if that zero is sharp. The strongest peak of energy loss can lie far higher. Over 8 eV ε₁ often grazes zero, so the plasmon can be many eV wide, and another zero could have counted. Its energy hasn't been tested against measurement.", "The remaining notes are on the crystal's structure and ground state.", "r²SCAN puts Eu's filled 4f levels too high, which narrows the gap of a compound of divalent Eu or closes it, and its volume can be 5% too small.", "r²SCAN can choose the wrong magnetic order in a metal."], "caution": "Some of these results are doubtful; see the notes after them.", "structure": {"cell": {"a": 4.211, "c": 18.086}, "sites": [["Eu", "2a", 0, 0, 0], ["Eu", "2b", 0, 0, 0.25], ["Ga", "4f", "1/3", "2/3", 0.1451], ["Ge", "4f", "1/3", "2/3", 0.611]], "relaxed_in": "r²SCAN", "starting_structure": "a measured one from the Crystallography Open Database"}, "values": {"unscreened_plasma_energy_of_free_electrons_eV": 2.17, "polarisation_of_plasmon_and_onset": "along c", "lowest_plasmon_eV": 13.32, "interband_onset_eV": null, "reflectance_percent": {"450 nm": 44, "550 nm": 47, "633 nm": 47, "650 nm": 47}, "permittivity_at_633_nm": {"ε1": 10, "ε2": 16}, "dip_in_reflectance": {"wavelength_nm": 430, "reflectance_percent": 42}, "interband_ε2": {"0.5 eV": 28, "0.75 eV": 26, "1 eV": 21, "1.25 eV": 18, "1.5 eV": 15, "2 eV": 16, "3 eV": 15, "5 eV": 8.5}, "colour_CIELAB": {"L*": 74, "a*": -2, "b*": 3, "C*": 3}, "sunlight_absorbed_by_an_opaque_piece_percent": 52, "daylight_through_a_10_nm_film_percent": 24, "width_of_hyperbolic_range_eV": null, "absorption_of_a_small_sphere_in_water_um2_per_um3": {"400 to 700 nm": 14, "700 to 1350 nm": 5.2}, "mean_interband_ε2_from_800_to_2500_nm": 21}, "ground_state": {"method": "r²SCAN", "program": "dft", "energy_above_hull_meV_per_atom": 0, "magnetic_order": "antiferromagnetic"}, "notes_on_the_results": {"notes": ["The free electrons' plasma energy is 2.17 eV (2.0 across c and 2.5 along c). The plasmon is given for light polarised along c, where the crystal conducts best. That polarisation's ε₁ first rises through zero at 0.46 eV, but with an ε₂ of 43 that is too damped to count as a plasmon. The lowest zero that is sharp, or has little loss, is the plasmon at 13.32 eV.", "Up to 8 eV, the mean ε₂ of the transitions between bands has a local peak of 20 at 2.4 eV. For light polarised along c, the ε₂ of the transitions between bands is already over 1 at 0.3 eV, the lowest energy that is looked at, so no onset is given. A clear window, in which it stays under 1 just above the plasmon, is looked for only where the plasmon lies under 5 eV.", "At 633 nm, by axis, ε is 16 + 19i across c and −1.2 + 9.5i along c. Depending on the polarisation, it reflects 48% across c and 44% along c, a contrast of 4 points.", "The absorption of a small sphere of it in water has no strong, clear peak between 0.5 and 5 eV, but rises to 57 μm² per μm³ by 5 eV. The sphere's plasmon needs ε₁ near −3.5 and a small ε₂.", "From 3.32 eV to 5.84 eV, ε₁ is negative for one polarisation and positive for another, and that is the widest of several such stretches. But to count as hyperbolic it has to be larger in size than ε₂ in both, and no such range is 0.05 eV wide. Within that stretch it comes nearest at 4.17 eV, where ε is −4.9 + 13i across c and 3.2 + 8.9i along c.", "These are the figures of the magnetic order that is given, and can change much with that order. The plasma energy and colour can be far off if the moments are false. Its magnetic order, with its orbitals, has less symmetry than the structure, and so adds to any difference between polarisations. Domains, or warmth, would average that part out. r²SCAN misplaces the f levels of Eu, so the transitions from or to them are unreliable.", "The order of its spins splits polarisations that the structure makes alike, so its contrast between polarisations and any hyperbolic range may owe something to that order, and aren't given as values.", "The remaining notes are on the crystal's structure and ground state.", "Learned potentials relaxed some other structures of this formula and put them higher, and DFT didn't calculate them, so one may still be lower."]}, "run_times": {"this_property": ["r²SCAN single point with independent-particle optics (24 atoms, 216 k-points, 251 empty bands, spin-polarised): 3.0 h on 16 vCPUs (AMD EPYC)."]}}